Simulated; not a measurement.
{"formula": "Fe2Pd8Au", "space_group": "C2/m", "property": "magnetic ground state among collinear orders", "method": {"name": "r²SCAN", "program": "dft", "known_error": "On metals of V to Ni other than oxides and halides in our tests, it told rightly whether a magnet has a net moment or is an antiferromagnet in 82 of 96, made strong magnets' net moments 14% too large on average, and gave moments to 13 of 22 that have no magnetic order. Its competing phases and elements may have used any of our builds. Put on one zero, their energies agreed within 0.13 meV per atom in nine of ten, but about one magnetic run in fifty ended in another state."}, "notes": ["The moments are spins alone, and a site's is that within a sphere whose radius is about 0.4 of its atom's shortest bond.", "A label such as Pd1 counts that element's sites, in the structure's order.", "The values with spin–orbit coupling rest on a further run, with no atom moved and the spins started along c. All the others leave it out.", "Moments that are too large can reverse the polarisation's sign, as they do in iron.", "r²SCAN puts the magnetic metals Cr, Fe and Co too low in energy beside many of their compounds, so one that has been made can seem unstable, most of all where that element is among its competing phases.", "In our tests r²SCAN made most magnetic metals' net moments too large, a few by over half. A weak moment can be several times too large, and even a large one may not be real."], "caution": "Some of these results are doubtful; see the notes after them.", "structure": {"cell": {"a": 13.877, "b": 3.94, "c": 6.237, "beta": 107.1}, "sites": [["Fe", "4i", 0.276, 0, 0.3476], ["Pd", "4i", 0.1012, 0, 0.4657], ["Pd", "4i", 0.1823, 0, 0.9164], ["Pd", "4i", 0.3521, 0, 0.7901], ["Pd", "4i", 0.4532, 0, 0.2746], ["Au", "2a", 0, 0, 0]], "relaxed_in": "r²SCAN", "starting_structure": "a calculated one from the Alexandria database"}, "values": {"magnetic_order": "ferromagnetic", "kind_of_order_is_decided_in_this_method": true, "net_moment_μB_per_formula_unit": 9.14, "magnetisation_T": 0.65, "site_moments_μB": {"Fe": 3.54, "Pd1": 0.3, "Pd2": 0.29, "Pd3": 0.3, "Pd4": 0.25, "Au": 0.05}, "spin_polarisation_at_fermi_level_percent": -64, "with_spin_orbit": {"sizes_of_spin_moments_μB": {"Fe": 3.54, "Pd": 0.29}, "net_spin_moment_μB_per_formula_unit": 9.16}, "without_it_on_the_same_k_points": {"sizes_of_spin_moments_μB": {"Fe": 3.54, "Pd": 0.29}, "net_spin_moment_μB_per_formula_unit": 9.19}, "list_of_orders": [{"order": "parallel spins", "energy_meV_per_magnetic_atom": 0}, {"order": "spins opposed in none of the Fe–Fe pairs at 2.97 Å, none at 4.62 Å and all at 5.94 Å", "energy_meV_per_magnetic_atom": 7.5}, {"order": "spins opposed in none of the Fe–Fe pairs at 2.97 Å, half at 4.62 Å and all at 5.94 Å", "energy_meV_per_magnetic_atom": 26}, {"order": "spins opposed in none of the Fe–Fe pairs at 2.97 Å, all at 4.62 Å and none at 5.94 Å", "energy_meV_per_magnetic_atom": 41}, {"order": "spins opposed in all of the Fe–Fe pairs at 2.97 Å, none at 4.62 Å and all at 5.94 Å", "energy_meV_per_magnetic_atom": 64}]}, "ground_state": {"method": "r²SCAN", "program": "dft", "energy_above_hull_meV_per_atom": 7}, "notes_on_the_results": {"notes": ["By their coarse meshes of k-points, the list's energies can be several meV off.", "The polarisation is averaged over about 0.1 eV, and is negative since it favours the minority spin.", "This is the lowest state found from 15 collinear starts. The list's distances and energies, per Fe, are from rougher runs with fewer k-points, on the structure relaxed from parallel spins. With the two compared states relaxed and with the full k-points, the best other state lies 8.2 meV per Fe higher. The list leaves out further states, from +44 up."]}}